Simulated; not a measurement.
{"formula": "Y6BiO12", "space_group": "R-3", "property": "Bader charges", "method": {"name": "r²SCAN, with Bader's analysis of the density", "program": "our DFT code", "known_error": "In our tests on over 100 crystals, our DFT code's and VASP's mean charges of an element differed by 0.01 e in the median, and by about 0.3 e at most, in perchlorates, where our DFT code's match a calculation with all the electrons."}, "notes": ["Sites are numbered by element in the order of the structure's list, and are given only where an element's atoms differ by 0.05 e or more.", "A range is over the atoms of one site, which the magnetic order or its distortion makes unlike.", "A Bader charge is not an oxidation state: in a salt it's usually smaller, and in an alloy it also counts how the atoms share the space.", "Our own script averages the atoms' charges, and gives any maximum of the density on a bond between two like atoms of a non-metal or metalloid to those atoms.", "The values leave out spin–orbit coupling.", "The remaining notes are on the crystal's structure and ground state.", "The ground state's band edges weren't searched for again with spin–orbit coupling, so its gap with that may be too wide. The ground state's two gaps alone don't show whether spin–orbit coupling has inverted the bands.", "Where the moments lie on non-metals, the gap in r²SCAN can be far narrower than a hybrid functional's.", "r²SCAN can choose the wrong magnetic order, or give one to a crystal that really has none."], "caution": "The crystal's structure or ground state is in some doubt; see the notes after the results.", "values": {"mean_charges_e": {"Y": 2.24, "Bi": 2.61, "O": -1.34}, "charges_of_unlike_sites_e": {"O1": {"from": -1.43, "to": -1.21}, "O2": -1.32}, "mean_basin_volumes_Å3": {"Y": 12.5, "Bi": 12.8, "O": 14.7}}, "structure": {"cell": {"a": 9.915, "c": 9.333}, "sites": [["Y", "18f", 0.0485, 0.258, 0.6488], ["Bi", "3a", 0, 0, 0], ["O", "18f", 0.0388, 0.2239, 0.3986], ["O", "18f", 0.0425, 0.2023, 0.889]], "relaxed_in": "r²SCAN", "starting_structure": "a calculated one from the Alexandria database"}, "ground_state": {"method": "r²SCAN", "program": "our DFT code", "energy_above_hull_meV_per_atom": 15, "magnetic_order": "antiferromagnetic"}, "notes_on_the_results": {"notes": ["The remaining notes are on the crystal's structure and ground state.", "In its magnetic order, a distortion strains the crystal by up to 2.1% and shifts atoms by up to 0.08 Å, which is averaged out in the structure that is given."]}, "run_times": {"this_property": ["Our DFT code, r²SCAN single point with Bader charges (38 atoms, 216 k-points, spin-polarised): 92 s on 16 vCPUs (AMD EPYC)."]}}